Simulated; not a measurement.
{"formula": "MgSe", "space_group": "P6_3mc", "property": "point defect", "of": {"defect": "interstitial H"}, "method": {"name": "r²SCAN+rVV10 supercell at one k-point, searched from several starting structures in PBEsol, corrected for its size, and set against HSE06's band edges", "program": "VASP 6.6.1, with our DFT code for the band edges and the permittivity, and pydefect 0.10.1 for the correction", "known_error": "Hydrogen's levels were 0.07 eV from measured ones on average in eight semiconductors, though in wide gaps it came out deep where a shallow state is also seen; formation energies were 0.5 eV off for Schottky and Frenkel pairs, nearly all in halides, and a like calculation of neutral oxygen vacancies was 0.8 eV off."}, "notes": ["Charges from +1 to −1 were calculated, in a supercell of 48 atoms whose images lie 10.8 Å apart. There, at one mean-value k-point, away from Γ, VASP relaxed eleven defect structures with PBEsol, and then, with r²SCAN+rVV10, the best at each charge that the defect held. A relaxation stops, often at its first step in the second functional, once it is predicted to gain under 4 meV more in the first or 8 meV in the second, and that gain is counted. One that runs out of steps may have up to 50 meV left. The size correction (after Kumagai and Oba) uses a static permittivity of 6.5 to 7.0 by axis.", "H₂ is taken as no richer than at 1000 K and 1 bar, and all else is at 0 K.", "The remaining notes are on the crystal's structure and ground state.", "A real form can lie above another if it is made at high pressure or temperature. DFT can also misrank two forms, as r²SCAN puts rutile above anatase, and hcp Co above bcc.", "The gap in r²SCAN+rVV10 is typically 20 to 30% too narrow, by our tests."], "caution": "Some of these results are doubtful; see the notes after them.", "structure": {"cell": {"a": 4.208, "c": 6.791}, "sites": [["Mg", "2b", "1/3", "2/3", 0], ["Se", "2b", "1/3", "2/3", 0.3787]], "relaxed_in": "r²SCAN+rVV10", "starting_structure": "a calculated one from the Materials Project"}, "values": {"host_band_gap_eV": 3.69, "stable_charges": [1, -1], "transition_levels": [{"charges": "+1/-1", "above_valence_band_eV": 2.09, "below_conduction_band_eV": 1.59}], "formation_energy_with_fermi_level_at_valence_band_top_eV": {"+1": 0.04, "0": 2.74, "-1": 4.23}, "formation_energy_with_fermi_level_in_mid_gap_eV": 1.89, "growth_for_these_energies": {"favours_the_defect": "most", "chemical_potentials_from_elements_at_0_K_eV": {"H": -0.71}, "in_equilibrium_with": ["H₂ gas at 1000 K and 1 bar"]}}, "ground_state": {"method": "r²SCAN+rVV10", "program": "our DFT code", "energy_above_hull_meV_per_atom": 19, "magnetic_order": "none"}, "notes_on_the_results": {"notes": ["Aligned by the mean electrostatic potential, HSE06's valence-band top lies 0.33 eV below r²SCAN+rVV10's, and its conduction-band bottom 0.03 eV above r²SCAN+rVV10's, whose gap is 3.32 eV with the supercell's settings. Unless it is said below, a deep level stays put while those edges move, so its depth changes by that edge's shift.", "The level (+1/−1) takes more than one electron at once (negative U), and there the charge 0 lies 0.60 eV higher.", "At a charge of +1, it has 1 Se at 1.48 Å, and one Mg atom has moved 1.3 Å away from it. At a charge of −1, it has 3 Mg at 2.03 Å.", "Only the nearest neighbours are listed, so longer bonds may be left out. HSE06 often makes so wide a gap too narrow, by a few tenths of an eV or, in the widest, by over 2 eV, so levels may lie further from one edge or both than is given, and one just inside the true gap may be missed. The edges' error also passes into the formation energies of charged states, and of those with a shallow or localised carrier.", "The remaining notes are on the crystal's structure and ground state.", "The crystal lies 19 meV per atom above another structure of this formula, a measured one (COD 9008673) in space group Fm-3m."]}, "run_times": {"this_property": ["Our DFT code, r²SCAN single point, 2 runs (4 atoms): 3 s (144 k-points) and 4 s (486 k-points) on 4 vCPUs (AMD EPYC).", "Our DFT code, r²SCAN single point with band energies, 3 runs (4 atoms): from 2 s (144 k-points, bands at 3 k-points) to 5 s (144 k-points, bands at 64 k-points) on 4 vCPUs (AMD EPYC), summing to 10 s.", "Our DFT code, HSE06 single point with band energies (4 atoms, 75 k-points, bands at 1 k-point): 11 s on 16 vCPUs (Intel Xeon).", "Our DFT code, r²SCAN DFPT Γ-point phonons, permittivity and Born charges with their ground state (4 atoms, 144 k-points, 144-point k-mesh for the field's response in a reduced basis): 48 s on 4 vCPUs (AMD EPYC).", "pydefect, finite-size charge corrections, 11 runs: 2 s each on 4 vCPUs (Intel Xeon), summing to 22 s.", "Its runs, timed or not, include those on the perfect crystal, and any on an element, but not those behind its hull of competing phases."]}}